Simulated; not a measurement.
{"formula": "CaBi6V4O20", "space_group": "P-1", "property": "point defect", "of": {"defect": "Sn on Bi's site", "site": ["Bi", "2i", 0.1975, 0.7113, 0.6714]}, "method": {"name": "DD-RSH-CAM supercell at one k-point, with the atoms held where r²SCAN left them after a search in PBEsol, and corrected for its size", "program": "VASP 6.6.1, with our DFT code for the band gap and the permittivities, and pydefect 0.10.1 for the correction", "known_error": "Seventeen donors' levels were 0.19 eV from measured ones on average, but the six deeper than 0.1 eV were 0.4 off and the worst 1.7."}, "notes": ["Only the nearest neighbours are listed, so longer bonds may be left out.", "The remaining notes are on the crystal's structure and ground state.", "With spin–orbit coupling a gap in r²SCAN is usually too narrow, so it needn't be nearer the real one than the gap without."], "caution": "Some of these results are doubtful; see the notes after them.", "structure": {"cell": {"a": 7.069, "b": 7.882, "c": 9.441, "alpha": 106.35, "beta": 94.35, "gamma": 112.91}, "sites": [["Ca", "1a", 0, 0, 0], ["Bi", "2i", 0.1975, 0.7113, 0.6714], ["Bi", "2i", 0.3491, 0.1334, 0.5214], ["Bi", "2i", 0.4205, 0.7896, 0.0699], ["V", "2i", 0.0553, 0.2704, 0.7635], ["V", "2i", 0.3363, 0.3845, 0.2543], ["O", "2i", 0.0611, 0.8052, 0.4214], ["O", "2i", 0.0961, 0.2243, 0.2652], ["O", "2i", 0.1181, 0.8355, 0.1341], ["O", "2i", 0.1653, 0.5232, 0.8351], ["O", "2i", 0.2462, 0.1882, 0.7595], ["O", "2i", 0.3366, 0.9094, 0.8939], ["O", "2i", 0.3449, 0.2925, 0.0697], ["O", "2i", 0.3565, 0.6188, 0.3082], ["O", "2i", 0.4488, 0.9651, 0.6286], ["O", "2i", 0.4675, 0.6226, 0.6332]], "relaxed_in": "r²SCAN", "starting_structure": "a calculated one from the Materials Cloud three-dimensional crystals database, as copied in the data set Massive Atomic Diversity"}, "values": {"host_band_gap_eV": 4.95, "stable_charges": [1, -1], "transition_levels": [{"charges": "+1/-1", "above_valence_band_eV": 2.84, "below_conduction_band_eV": 2.11}]}, "ground_state": {"method": "r²SCAN", "program": "our DFT code", "energy_above_hull_meV_per_atom": 0, "magnetic_order": "none"}, "notes_on_the_results": {"notes": ["Charges from +1 to −1 were calculated, in a supercell of 93 atoms whose images lie 10.5 Å apart. There, at one mean-value k-point, away from Γ, VASP relaxed eleven defect structures with PBEsol, and then, with r²SCAN, the best at each charge that the defect held. A relaxation stops, often at its first step in the second functional, once it is predicted to gain under 4 meV more in the first or 8 meV in the second, and that gain is counted. One that runs out of steps may have up to 50 meV left. The size correction (after Kumagai and Oba) uses a static permittivity of 23 to 79 by axis. Of three sites it is on the one that is lowest at a charge of −1, by 0.23 and 0.43 eV in PBEsol. Its other charges were started only there, and on another site its levels may differ.", "VASP then ran DD-RSH-CAM on three of the defect's structures and on the perfect cell, with the atoms held. Those are the states that were stable in r²SCAN or might become so, and the hybrid hasn't tested any other charge. The valence-band top is the perfect cell's highest level, moved by r²SCAN's step from its k-point to the true top, and the gap of 5.0 eV is DD-RSH-CAM's by our DFT code. These values leave out spin–orbit coupling, which narrows the ground state's gap by 0.16 eV. DD-RSH-CAM's share of exact exchange falls from 100% at short range to 20% at long range, which is the inverse of the crystal's electronic permittivity, and is half way between at 0.4 Å. Where a band edge is made of d levels whose shell isn't full, DD-RSH-CAM's gap can be far too wide: by 1 to 3 eV in the monoxides from MnO to NiO (Liu et al., 2020, J. Phys.: Condens. Matter 32, 015502). In our tests it is 0.7 eV too wide in TiO₂, whose shell is empty, and in LiCoO₂, whose cobalt has no moment, it is 6.5 eV where HSE06 gives 4.2.", "As the Fermi level rises through the gap, the defect's charge goes from +1 to −1. (+1/−1) lies 2.84 eV above the valence-band top and 2.11 eV below the conduction-band bottom. It takes more than one electron at once (negative U), and there the charge 0 lies 0.28 eV higher.", "Counting from the valence-band top, the study from r²SCAN's energies, in HSE06's gap of 4.0 eV, has (+1/−1) at 2.21 eV. That puts (+1/−1) 1.77 eV below HSE06's conduction-band bottom.", "At a charge of −1, it has 5 O at 2.12 to 2.44 Å, where Bi had 5 O at 2.11 to 2.40 Å. At a charge of +1, it has 5 O at 1.98 to 2.07 Å, where Bi had 5 O at 2.11 to 2.40 Å, and lies 0.4 Å off the site.", "At a charge of +1, DD-RSH-CAM leaves a force of 0.8 eV/Å, net of any in the perfect cell, on an atom, so that state might gain up to some tenths of an eV by relaxing.", "The remaining notes are on the crystal's structure and ground state.", "The ground state's band edges weren't searched for again with spin–orbit coupling, so its gap with that may be too wide.", "Without spin–orbit coupling, a wide gap in r²SCAN of an oxide of Bi is typically within about 10% of the measured edge of absorption."]}, "run_times": {"this_property": ["Our DFT code, r²SCAN DFPT permittivity and Born charges with their ground state (31 atoms, 24 k-points, further k-points of its own for the field's response): 36 s on 16 vCPUs (AMD EPYC).", "Our DFT code, RPA@r²SCAN dielectric matrix at one q-point with its ground state (31 atoms, 2 k-points, 1,896 empty bands, 150 eV screening cutoff): 88 s on 16 vCPUs (AMD EPYC).", "Our DFT code, DD-RSH-CAM single point (31 atoms, 18 k-points): 4.6 min on 16 vCPUs (AMD EPYC).", "Our DFT code, DD-RSH-CAM's screened stand-in single point with band energies (31 atoms, 18 k-points, bands at 4 k-points): 5.8 min on 16 vCPUs (AMD EPYC).", "Our DFT code, r²SCAN single point (31 atoms, 24 k-points): 11 s on 16 vCPUs (AMD EPYC).", "Our DFT code, HSE06 single point with band energies (31 atoms, 18 k-points, bands at 4 k-points): 3.7 min on 16 vCPUs (AMD EPYC).", "Our DFT code, r²SCAN single point with band energies (31 atoms, 48 k-points, bands at 4 k-points): 14 s on 16 vCPUs (AMD EPYC).", "Our DFT code, r²SCAN DFPT Γ-point phonons, permittivity and Born charges with their ground state (31 atoms, 24 k-points, further k-points of its own for the field's response): 2.0 min on 16 vCPUs (AMD EPYC).", "Our DFT code, r²SCAN DFPT Γ-point phonons with their ground state (31 atoms, 100 k-points): 6.3 min on 16 vCPUs (AMD EPYC).", "pydefect, finite-size charge corrections, 12 runs: 2 to 3 s each on 4 vCPUs, summing to 29 s.", "Its runs, timed or not, include those on the perfect crystal, and the semilocal search for the defect's structures."]}}